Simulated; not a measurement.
{"formula": "KLa5V2O13", "space_group": "C2/m", "property": "orbital make-up of the electronic states", "method": {"name": "r²SCAN, with Löwdin's projections of the states", "program": "our DFT code", "known_error": "In our tests on 61 crystals, our DFT code and VASP agreed within 0.05 eV on a centre and 1 point on a share nine times in ten, but another choice of orbitals often changes a share by 10 to 60% of itself, and typically moves a centre by 0.1 eV, or by 0.3 for an early metal's d and 0.7 for a metal's p."}, "notes": ["Our DFT code projects the states on free atoms' orbitals, made orthogonal by Löwdin's method, and our own script averages over energy, so counts and shares are approximate.", "A shell's centre is the mean energy of the middle 80% of its filled states, over all its element's atoms, and its marks are the means around their 10% and 90% points. Its count includes its share of the bonds, so a formally empty shell has one too.", "What a shell has below the lowest energy that is counted, as in the 2s bands of N, O and F, is left out, so its count can be short.", "Energies are from the valence-band top, and states are counted down to −12 eV, or −17 for K 3p. A shell may have gaps between its marks, so its centre is a mean and needn't be a level. Weight in a distant band can pull a mark far out, and the centre too.", "The shares of the highest filled and the lowest empty state are means over any states that are degenerate with them. Those within 0.3 eV can differ, since a flatter band nearby can outweigh that state.", "The rest of the states lies in shells that aren't named, such as most elements' outer s, or in no orbital, as between the atoms. Most metals' empty p shells aren't projected on, so their neighbours' counts and shares take in part of that weight.", "The d shell of La is wide enough to take in part of the neighbours' states, so its weight in the filled states can be too high.", "The f shell of La is empty in the free atom, so its count is mixed in from other states, and its weight in the filled states depends much on the projection.", "r²SCAN puts the empty f levels of La too low, so their share of the lowest empty states can be too high.", "The remaining notes are on the crystal's structure and ground state.", "In a chromate or an alkali metal's vanadate, the gap in r²SCAN can be too wide, as four were by 15 to 23% in our tests."], "structure": {"cell": {"a": 20.199, "b": 5.936, "c": 12.587, "beta": 118.2}, "sites": [["K", "4g", 0, 0.2487, 0], ["La", "4i", 0.0314, 0, 0.6666], ["La", "4i", 0.1908, 0, 0.4119], ["La", "4i", 0.2379, 0, 0.7427], ["La", "4i", 0.3347, 0, 0.1146], ["La", "4i", 0.3915, 0, 0.4433], ["V", "4i", 0.1551, 0, 0.0544], ["V", "4i", 0.4411, 0, 0.7416], ["O", "4h", 0, 0.2434, 0.5], ["O", "4i", 0.0801, 0, 0.9154], ["O", "4i", 0.1276, 0, 0.161], ["O", "4i", 0.3854, 0, 0.8071], ["O", "4i", 0.4668, 0, 0.1496], ["O", "8j", 0.0761, 0.2665, 0.3495], ["O", "8j", 0.1374, 0.2504, 0.7298], ["O", "8j", 0.2111, 0.2333, 0.07], ["O", "8j", 0.2169, 0.2459, 0.5823]], "relaxed_in": "r²SCAN", "starting_structure": "a calculated one from the Materials Project"}, "values": {"filled_shells": {"K 3p": {"electrons_per_atom": 5.9, "centre_eV": -12.27, "lower_mark_eV": -12.9, "upper_mark_eV": -11.9}, "La 5d": {"electrons_per_atom": 1.1, "centre_eV": -1.99, "lower_mark_eV": -3.7, "upper_mark_eV": -0.8}, "La 4f": {"electrons_per_atom": 0.2, "centre_eV": -1.04, "lower_mark_eV": -2.6, "upper_mark_eV": -0.2}, "V 3d": {"electrons_per_atom": 3.0, "centre_eV": -3.66, "lower_mark_eV": -4.0, "upper_mark_eV": -2.7}, "O 2p": {"electrons_per_atom": 4.8, "centre_eV": -1.98, "lower_mark_eV": -3.7, "upper_mark_eV": -0.5}}, "shares_within_0.3_eV_of_the_valence_band_top_percent": {"O 2p": 88, "La 4f": 4, "La 5d": 4, "the rest": 4}, "shares_within_0.3_eV_of_the_conduction_band_bottom_percent": {"V 3d": 67, "O 2p": 24, "La 5d": 4, "La 4f": 2, "the rest": 3}, "shares_of_the_highest_filled_state_percent": {"O 2p": 91, "La 4f": 4, "La 5d": 1, "the rest": 4}, "shares_of_the_lowest_empty_state_percent": {"V 3d": 65, "O 2p": 22, "La 5d": 7, "La 4f": 3, "the rest": 3}}, "ground_state": {"method": "r²SCAN", "program": "our DFT code", "energy_above_hull_meV_per_atom": 0, "magnetic_order": "none"}, "notes_on_the_results": {"notes": ["The highest energy at which K 3p holds most of the states is −11.64 eV, and the next band begins 7.45 eV above that."]}, "run_times": {"this_property": ["Our DFT code, r²SCAN single point with density of states (42 atoms, 5×5×5 k-mesh, 11×11×11 k-mesh for the density of states): 9.0 min on 16 vCPUs (AMD EPYC)."]}}